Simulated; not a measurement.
{"step": "Mo(CH3)F5* + H* → MoF5* + CH4*", "face": "Mo(111)", "about": "Part of a network of reactions for the thermal atomic layer deposition of Mo on itself. The slab was cut from the crystal at rev-vdW-DF2's lattice (a = 3.149 Å), and is 9.7 Å thick, with its lowest 50% of atoms held. In rev-vdW-DF2 its surface energy is 8% above that of the lowest face that was tried, (110). In rev-vdW-DF2's tests of this slab with Cl, CO and an adatom, a finer k-mesh than the energies' moved an energy of adsorption by up to 0.03 eV (1.5%), a wider cell (where the site was the same) by 0.010 eV (0.6%), and more held layers by 0.06 eV (3.7%), where the percentages are of those energies' mean size.", "method": "Plane-wave PAW DFT in our DFT code. rev-vdW-DF2 made the structures and vibrations, from starts that learned potentials proposed, and r²SCAN+rVV10, optB88-vdW and RPBE are single points on those structures. optB88-vdW is close kin to rev-vdW-DF2, so their agreement shows little, and RPBE has no dispersion, so it binds large fragments too weakly. A star marks what is adsorbed. Each fragment is alone in its cell on a clean face, where a film that grows is crowded and rough. Energies are electronic, with no zero-point energy unless they say so. The slab is Mo84, with its lowest 42 atoms held, in a cell of 1.20 nm² by 30 Å, with a dipole correction. Its k-mesh is 2×2 shifted for structures and 3×3 shifted for energies, which are extrapolated from a Gaussian smearing of 0.2 eV. Each energy had a search for lower electronic states. rev-vdW-DF2's also tested for a magnet, and the other methods have spin only where it found one. Wavenumbers are with the slab held still, so by the reduced mass the stretch of a bond to one of its atoms is too low, by up to about half where that atom is much the lighter. Reactants and products are each at their lowest found, and apart, from runs that aren't among those timed here. For a metal complex that any cycle doses, a whole silane, H2, O2, O3 and N2O, that is only among the forms in which it lands from the gas. Atoms count as bonded within 1.22 times the sum of their covalent radii plus 0.1 Å, and hollows of different stacking aren't told apart.", "search": "The learned potential PET-MAD began 18 scans and 40 guesses with the bonds half made, and refined the lowest, which it also tried at 24 other places. Another learned potential climbed from 32 copies of the lowest tops. DFT tried 2 of the lowest paths, and a lower one may exist. Moves between sites and conformers are taken to be faster than the step. One calculator jumped between all these structures, which is the likely cause of any warning on its trajectory's energy.", "known_errors": ["Against 15 barriers of small molecules on Ru, Rh, Ir and NiAl, derived from measurements (three are those of functionals that match molecular beams, one of them RPBE), the mean absolute error was 0.41 eV (46% of the mean size) in rev-vdW-DF2, 0.50 (55%) in r²SCAN+rVV10, 0.35 (39%) in optB88-vdW and 0.16 (18%) in RPBE. On average rev-vdW-DF2 put the 7 from the gas 0.56 eV (77%) too low, the 5 splittings on the surface 0.29 eV (31%) too low and the 3 recombinations 0.28 eV (22%) too high. In rev-vdW-DF2, 29 differences between them of over 0.2 eV (0.87 on average) were 58% off, and 86% had the right sign. So rev-vdW-DF2 missed our pass mark (0.2 eV and 25%, with differences under 50% off and 85% right in sign). RPBE met it. Trends between faces are barely tested. No measured case had a halogen, a precursor or a large ligand, or was on Mo or a silicide.", "In all 26 whole reactions that were checked against tabulated enthalpies (of metal halides, carbonyls and RuO₄), all four methods put the way from the gaseous precursor to the film too far uphill, by a mean 1.6 to 1.9 eV a molecule (47% to 57% of the mean size). Their spread doesn't show this error, and how it's shared among the steps is unknown.", "A random 162 steps were searched again on PET-MAD alone, about three times as hard and from another seed. In rev-vdW-DF2 its top was over 0.1 eV lower (about 14% of a typical barrier) in 24, and that much higher in 11. Only 10 of the lower ones were converged saddles that lead to the products, and those were at most 0.5 eV lower.", "As a test of the program alone, VASP made r²SCAN+rVV10 single points on the same structures for 1099 steps of smaller fragments without spin. Its barriers differed from our DFT code's by a mean 0.004 eV (0.6% of their mean size), and by at most 0.03."], "outcome": "The top is a saddle that was converged on DFT's forces, with a negative curvature along its mode. DFT relaxations from its two sides gave the structures before and after it. Those could stop at 0.05 eV/Å, so either may be a shelf and no true minimum.", "top_above_the_reactants_eV": {"rev-vdW-DF2": 1.12, "r²SCAN+rVV10": 1.18, "optB88-vdW": 1.1, "RPBE": 1.09, "range": "0.09 eV, 8% of their mean size (0.08 eV without RPBE)"}, "reaction_energy_eV": {"rev-vdW-DF2": -0.63, "r²SCAN+rVV10": -0.53, "optB88-vdW": -0.57, "RPBE": -0.93, "range": "0.40 eV, 60% of their mean size (0.10 eV without RPBE)", "signs": "agree"}, "rates": {"about": "By transition-state theory, at kT/h over the highest in free energy of the top and the two sides, with no tunnelling, diffusion or count of equivalent paths. Where two fragments meet, a constant is per site, and is to be multiplied by both coverages. The adsorbate's atoms vibrate harmonically on a rigid slab, with imaginary modes and those under 50 cm⁻¹ raised to that, which understates the entropy of what is loosely bound.", "°C": [200, 300, 400], "forward": {"rev-vdW-DF2_zero_point_change_to_the_top_eV": 0.05, "rev-vdW-DF2_prefactor_over_the_top_at_300_°C_per_s": "4.9e+12", "log10_rate_constant_per_s": {"rev-vdW-DF2": [0.2, 2.4, 3.9], "r²SCAN+rVV10": [-0.4, 1.9, 3.5], "optB88-vdW": [0.4, 2.6, 4.1], "RPBE": [0.5, 2.6, 4.1], "range": [0.9, 0.7, 0.6], "range_without_RPBE": [0.8, 0.7, 0.6]}}, "backward": {"rev-vdW-DF2_zero_point_change_to_the_top_eV": -0.05, "rev-vdW-DF2_prefactor_over_the_top_at_300_°C_per_s": "2.9e+10", "log10_rate_constant_per_s": {"rev-vdW-DF2": [-7.7, -4.6, -2.4], "r²SCAN+rVV10": [-7.1, -4.1, -2.0], "optB88-vdW": [-6.7, -3.8, -1.7], "RPBE": [-10.5, -6.9, -4.3], "range": [3.8, 3.1, 2.6], "range_without_RPBE": [1.0, 0.8, 0.7]}}}, "in_rev-vdW-DF2": {"apart": {"Mo(CH3)F5*": "Mo to 5 Mo; F to 2 Mo (×2); F to 1 Mo (×3)", "H*": "H to 2 Mo", "MoF5*": "Mo to 7 Mo; F to 2 Mo (×2); F to 1 Mo (×2)", "CH4*": "no bond to the slab"}, "along_the_path": {"before": {"eV_against_the_top_on_the_structures_mesh": -0.02, "parting_Mo1–C2_Å": 2.2, "forming_C2–H11_Å": 1.89, "bonded": "Mo to 5 Mo; F to 1 Mo (×3); F to 2 Mo (×2)"}, "top": {"eV_against_the_top_on_the_structures_mesh": 0.0, "parting_Mo1–C2_Å": 2.24, "forming_C2–H11_Å": 1.66, "bonded": "Mo to 5 Mo; F to 1 Mo (×3); F to 2 Mo (×2)"}, "after": {"eV_against_the_top_on_the_structures_mesh": -2.72, "parting_Mo1–C2_Å": 3.79, "forming_C2–H11_Å": 1.1, "bonded": "Mo to 7 Mo; F to 1 Mo (×2); F to 2 Mo (×3)"}}, "at_the_top": {"bonds_to_the_slab_Å": {"Mo1–Mo(s)": [2.91, 3.08, 3.23, 3.3, 3.42], "F6–Mo(s)": [2.08], "F7–Mo(s)": [2.22, 2.3], "F8–Mo(s)": [2.23, 2.35], "F9–Mo(s)": [2.15], "F10–Mo(s)": [2.07]}, "own_bonds_Å": {"Mo1–C2": 2.24, "Mo1–F6": 2.06, "Mo1–F7": 2.2, "Mo1–F8": 2.19, "Mo1–F9": 2.14, "Mo1–F10": 2.06, "Mo1–H11": 1.65}, "bader_charge_e": -1.99, "bader_charges_e": {"Mo1": 1.65, "C2": -0.2, "F6": -0.66, "F7": -0.72, "F8": -0.72, "F9": -0.7, "F10": -0.66}, "work_function_eV": {"clean": 4.27, "with_it": 4.46}, "d_band_centre_of_the_bonded_atoms_when_clean_eV": -0.17, "largest_move_of_a_slab_atom_Å": 0.15, "wavenumbers_cm-1": "363i 39 73 93 102 152 159 204 217 220 223 270 272 304 316 330 337 347 375 382 411 441 522 711 898 967 1204 1404 1411 2008 2931 3018 3047", "structure_Å": "Mo1 0.00 0.00 1.75; C2 -0.64 -0.75 3.77; H3 -1.32 -1.55 3.43; H4 0.16 -1.18 4.38; H5 -1.21 -0.02 4.36; F6 1.81 -0.91 2.14; F7 -0.27 -2.16 1.43; F8 -2.11 -0.46 1.45; F9 1.44 1.56 1.52; F10 -1.04 1.75 2.09; H11 0.40 0.45 3.29; Mo(s) -0.28 -0.21 -1.53; Mo(s) 1.37 1.71 -0.63; Mo(s) -1.99 -2.17 0.03; Mo(s) 2.29 -0.74 0.12; Mo(s) -1.22 2.29 0.10; Mo(s) 0.55 -2.66 -0.66; Mo(s) -2.84 0.27 -0.67"}}, "notes": ["Past the top further bonds part, to give MoF2* + CH4* + 3 F*, so the path doesn't end at the equation's products, and any backward rate follows only from detailed balance."], "run_times": ["a search for a fragment's poses with the learned potential PET-MAD (94 atoms): 1,050 s on 16 vCPUs (Intel Xeon).", "a search for a step's saddles with the learned potential PET-MAD (95 atoms): 2,301 s on 16 vCPUs (AMD EPYC).", "rev-vdW-DF2 search for a saddle and its ends in our DFT code, with the learned potential PET-MAD choosing the steps (95 atoms): 2,269 s on 16 vCPUs (AMD EPYC).", "rev-vdW-DF2 relaxation of a slab in our DFT code (84 atoms): 71 s on 16 vCPUs (Intel Xeon).", "rev-vdW-DF2 single point on a slab in our DFT code, with a search for lower electronic states, 3 runs (84 to 95 atoms): 34 to 620 s each on 16 vCPUs (AMD EPYC).", "r²SCAN+rVV10 single point on a slab in our DFT code, with a search for lower electronic states, 2 runs (84 to 95 atoms): 339 to 718 s each on 16 vCPUs (AMD EPYC, Intel Xeon).", "optB88-vdW single point on a slab in our DFT code, with a search for lower electronic states, 2 runs (84 to 95 atoms): 282 to 317 s each on 16 vCPUs (Intel Xeon).", "RPBE single point on a slab in our DFT code, with a search for lower electronic states, 2 runs (84 to 95 atoms): 67 to 96 s each on 16 vCPUs (AMD EPYC, Intel Xeon).", "searches for saddles and their ends with a learned potential, and not DFT (95 atoms): 56 s on one shared H100.", "rev-vdW-DF2 force constants of an adsorbate by finite differences in our DFT code, 2 runs (95 atoms): 738 to 990 s each on 16 vCPUs (AMD EPYC)."]}